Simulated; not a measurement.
{"formula": "C12H12CdCl2N4", "space_group": "P-1", "property": "Bader charges", "method": {"name": "r²SCAN+rVV10, with Bader's analysis of the density", "program": "our DFT code", "known_error": "In our tests on over 100 crystals, our DFT code's and VASP's mean charges of an element differed by 0.01 e in the median, and by about 0.3 e at most, in perchlorates, where our DFT code's match a calculation with all the electrons."}, "notes": ["Sites are numbered by element in the order of the structure's list, and are given only where an element's atoms differ by 0.05 e or more.", "A Bader charge is not an oxidation state: in a salt it's usually smaller, and in an alloy it also counts how the atoms share the space.", "Our own script averages the atoms' charges, and gives any maximum of the density on a bond between two like atoms of a non-metal or metalloid to those atoms.", "The remaining notes are on the crystal's structure and ground state.", "In a crystal of molecules, the gap in r²SCAN+rVV10 was typically 35 to 45% narrower than by G₀W₀ in our tests."], "values": {"mean_charges_e": {"Cd": 1.22, "C": 0.23, "N": -1.08, "H": 0.14, "Cl": -0.69}, "charges_of_unlike_sites_e": {"C1": -0.02, "C2": 0.02, "C3": 0.51, "C4": 1.12, "C5": 0.46, "C6": 0.0, "C7": 0.39, "C8": 0.41, "C9": 0.0, "C10": -0.02, "C11": -0.03, "C12": -0.04, "N1": -1.33, "N2": -1.31, "N3": -0.8, "N4": -0.87, "H1": 0.08, "H2": 0.05, "H3": 0.08, "H4": 0.06, "H5": 0.5, "H6": 0.08, "H7": 0.5, "H8": 0.07, "H9": 0.06, "H10": 0.09, "H11": 0.05, "H12": 0.04}, "mean_basin_volumes_Å3": {"Cd": 17.5, "C": 9.5, "N": 13.0, "H": 5.7, "Cl": 33.5}}, "structure": {"cell": {"a": 7.78, "b": 9.858, "c": 9.965, "alpha": 92.88, "beta": 115.2, "gamma": 106.98}, "sites": [["Cd", "2i", 0.2279, 0.1644, 0.0191], ["C", "2i", 0.2081, 0.259, 0.5785], ["C", "2i", 0.2195, 0.4452, 0.7728], ["C", "2i", 0.2252, 0.3026, 0.7211], ["C", "2i", 0.2391, 0.4827, 0.926], ["C", "2i", 0.2404, 0.1284, 0.5807], ["C", "2i", 0.2574, 0.0349, 0.4693], ["C", "2i", 0.2567, 0.622, 0.1165], ["C", "2i", 0.2684, 0.4878, 0.1527], ["C", "2i", 0.2645, 0.7295, 0.2172], ["C", "2i", 0.292, 0.458, 0.2932], ["C", "2i", 0.2856, 0.6975, 0.3562], ["C", "2i", 0.3004, 0.5649, 0.3939], ["N", "2i", 0.239, 0.6144, 0.9726], ["N", "2i", 0.2563, 0.4033, 0.0313], ["N", "2i", 0.2601, 0.2023, 0.8048], ["N", "2i", 0.2679, 0.0977, 0.7168], ["H", "2i", 0.0789, 0.4571, 0.6909], ["H", "2i", 0.1168, 0.9437, 0.4027], ["H", "2i", 0.178, 0.3155, 0.486], ["H", "2i", 0.2941, 0.0967, 0.3916], ["H", "2i", 0.2323, 0.6945, 0.9124], ["H", "2i", 0.2571, 0.8331, 0.1889], ["H", "2i", 0.3007, 0.011, 0.7577], ["H", "2i", 0.3048, 0.3556, 0.3219], ["H", "2i", 0.2926, 0.7762, 0.4396], ["H", "2i", 0.3401, 0.5308, 0.7649], ["H", "2i", 0.3215, 0.5481, 0.5057], ["H", "2i", 0.3768, -0.0084, 0.5293], ["Cl", "2i", 0.0537, 0.8874, 0.8951], ["Cl", "2i", 0.4427, 0.8244, 0.7713]], "relaxed_in": "r²SCAN+rVV10", "starting_structure": "a measured one from the Crystallography Open Database"}, "ground_state": {"method": "r²SCAN+rVV10", "program": "our DFT code", "energy_above_hull_meV_per_atom": 172, "magnetic_order": "none"}, "notes_on_the_results": {"notes": ["The remaining notes are on the crystal's structure and ground state.", "Its volume ends 6% smaller than in the measured structure from which it began. The calculation leaves out thermal and zero-point expansion."]}, "run_times": {"this_property": ["Our DFT code, r²SCAN+rVV10 single point with Bader charges (62 atoms, 60 k-points): 52 s on 16 vCPUs (Intel Xeon)."]}}